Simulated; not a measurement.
{"formula": "Pt12Ga3Sb", "space_group": "P4/mmm", "property": "Bader charges", "method": {"name": "r²SCAN, with Bader's analysis of the density", "program": "our DFT code", "known_error": "In our tests on over 100 crystals, our DFT code's and VASP's mean charges of an element differed by 0.01 e in the median, and by about 0.3 e at most, in perchlorates, where our DFT code's match a calculation with all the electrons."}, "notes": ["Sites are numbered by element in the order of the structure's list, and are given only where an element's atoms differ by 0.05 e or more.", "A Bader charge is not an oxidation state: in a salt it's usually smaller, and in an alloy it also counts how the atoms share the space.", "Our own script averages the atoms' charges, and gives any maximum of the density on a bond between two like atoms of a non-metal or metalloid to those atoms.", "Electrons between the atoms, as in an electride, count as an atom's unless the density has a maximum there.", "The values leave out spin–orbit coupling."], "values": {"mean_charges_e": {"Pt": -0.34, "Ga": 0.99, "Sb": 1.1}, "charges_of_unlike_sites_e": {"Pt1": -0.32, "Pt2": -0.41, "Pt3": -0.31, "Pt4": -0.35, "Pt5": -0.33}, "mean_basin_volumes_Å3": {"Pt": 16.6, "Ga": 10.3, "Sb": 14.7}}, "structure": {"cell": {"a": 3.942, "c": 15.794}, "sites": [["Pt", "1a", 0, 0, 0], ["Pt", "1b", 0, 0, 0.5], ["Pt", "2g", 0, 0, 0.246], ["Pt", "4i", 0, 0.5, 0.1224], ["Pt", "4i", 0, 0.5, 0.3678], ["Ga", "1c", 0.5, 0.5, 0], ["Ga", "2h", 0.5, 0.5, 0.2402], ["Sb", "1d", 0.5, 0.5, 0.5]], "relaxed_in": "r²SCAN", "starting_structure": "a calculated one from the Alexandria database"}, "ground_state": {"method": "r²SCAN", "program": "our DFT code", "energy_above_hull_meV_per_atom": 23, "magnetic_order": "none"}, "run_times": {"this_property": ["Our DFT code, r²SCAN single point with Bader charges (16 atoms, 864 k-points): 20 s on 16 vCPUs (AMD EPYC)."]}}